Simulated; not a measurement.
{"formula": "C5H5AuClOP", "space_group": "Fdd2", "property": "Mössbauer parameters", "of": {"nucleus": "197Au"}, "method": {"name": "r²SCAN+rVV10", "program": "dft", "known_error": "Those of linear gold(I) were 11 to 38% too small, and those of square-planar gold(III) up to 1.9 mm/s off, most of all where the measured one is near zero."}, "notes": ["Spin–orbit coupling is left out, which can move the gradients at and beside Au. In our tests it moved some heavy elements' by next to nothing, and Bi's in Bi₂Se₃ by over half.", "The remaining notes are on the crystal's structure and ground state.", "In a crystal of molecules, the gap in r²SCAN+rVV10 was typically 35 to 45% narrower than by G₀W₀ in our tests."], "values": {"sites": {"Au": {"isomer_shift_mm_per_s": null, "quadrupole_splitting_mm_per_s": -5.37, "Vzz_1e21_V_per_m2": -50.5, "asymmetry": 0.1, "Vzz_axis": "along its bonds to Cl and P"}}}, "structure": {"cell": {"a": 24.972, "b": 27.162, "c": 4.058}, "sites": [["Au", "16b", 0.0376, 0.0442, 0], ["H", "16b", 0.0444, 0.218, 0.2662], ["H", "16b", 0.0524, 0.2688, 0.7372], ["H", "16b", 0.0835, 0.1469, 0.5445], ["H", "16b", 0.0933, 0.4295, 0.4295], ["H", "16b", 0.117, 0.3221, 0.9895], ["C", "16b", 0.0179, 0.1916, 0.3828], ["C", "16b", 0.0373, 0.3009, 0.8665], ["C", "16b", 0.0405, 0.1515, 0.5391], ["C", "16b", 0.0631, 0.375, 0.1812], ["C", "16b", 0.0749, 0.3319, 0.0081], ["P", "16b", 0.003, 0.1057, 0.7145], ["O", "16b", 0.1045, 0.3998, 0.3086], ["Cl", "16b", 0.0898, 0.4876, 0.7862]], "relaxed_in": "r²SCAN+rVV10", "starting_structure": "a measured one from the Crystallography Open Database"}, "ground_state": {"method": "r²SCAN+rVV10", "program": "dft", "energy_above_hull_meV_per_atom": 246, "magnetic_order": "none"}, "notes_on_the_results": {"notes": ["The parameters are for atoms at rest. Velocities are for the γ ray of 77.3 keV. The splitting has the sign of eQVzz, for the ground level's tabulated quadrupole moment Q of +547 mb (Stone, IAEA, INDC(NDS)-0833, 2021).", "At Au the isomer shift comes out as +2.33 mm/s.", "By Löwdin's projections in the DFT code, Au's d orbitals hold 9.65 electrons, and dxy + dx²−y² − (dxz + dyz)/2 − dz² is +0.25, with z along the axis of Vzz. These counts move charge from anions to cations, so they compare only between sites with like neighbours, and to about 0.03 electron. A positive imbalance makes Vzz more positive, but uneven p orbitals, which aren't counted, often outweigh it.", "The isomer shift is against a source in Pt, from the density at the nucleus by a straight line that is fitted to the measured shifts of 12 sites. It misses those by nearly a fifth of their range, so the shift isn't given as a value."]}, "run_times": {"this_property": ["r²SCAN+rVV10 single point with electric field gradients (56 atoms, 81 k-points): 2.6 min on 4 vCPUs (Intel Xeon).", "r²SCAN+rVV10 single point (56 atoms, 81 k-points): 51 s on 16 vCPUs (Intel Xeon).", "Together these used 24 vCPU-minutes."]}}